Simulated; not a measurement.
{"formula": "CuC3NH4I", "space_group": "P-1", "property": "point defect", "of": {"defect": "N vacancy"}, "method": {"name": "DD-RSH-CAM supercell at one k-point, with the atoms held where r²SCAN+rVV10 left them after a search in PBEsol, and corrected for its size", "program": "VASP 6.6.1, with our DFT code for the band gap and the permittivities, and pydefect 0.10.1 for the correction", "known_error": "Seven anion vacancies' levels were 0.2 eV from measured ones on average."}, "notes": ["Charges from +3 to −1 were calculated, in a supercell of 100 atoms whose images lie 10.3 Å apart. There, at one mean-value k-point, away from Γ, VASP relaxed eleven defect structures with PBEsol, and then, with r²SCAN+rVV10, the best at each charge that the defect held. A relaxation stops, often at its first step in the second functional, once it is predicted to gain under 4 meV more in the first or 8 meV in the second, and that gain is counted. One that runs out of steps may have up to 50 meV left. The size correction (after Kumagai and Oba) uses a static permittivity of 4.2 to 5.9 by axis.", "Only the nearest neighbours are listed, so longer bonds may be left out.", "The remaining notes are on the crystal's structure and ground state.", "Another structure of this formula may hold other molecules, as an isomer does, and then isn't a form of the same compound.", "r²SCAN binds monovalent Cu in halides too weakly against divalent Cu and the metal, by 0.3 to 0.5 eV for each Cu atom in our tests against measurement. So it makes the real CuCl, CuBr and CuI unstable, and halides with less Cu too stable.", "r²SCAN+rVV10 puts Cu's and Ag's filled d levels too high, so such a compound's gap is typically 0.6 to 1.1 eV too narrow, and can close."], "caution": "Some of these results are doubtful; see the notes after them.", "structure": {"cell": {"a": 4.204, "b": 7.983, "c": 8.173, "alpha": 111.43, "beta": 102.87, "gamma": 93.07}, "sites": [["N", "2i", 0.1155, 0.1502, 0.1651], ["H", "2i", 0.1502, -0.0078, 0.7299], ["H", "2i", 0.2705, 0.4176, 0.032], ["H", "2i", 0.3819, 0.6455, 0.8532], ["H", "2i", 0.5077, 0.2731, 0.9037], ["Cu", "2i", 0.2769, 0.3587, 0.404], ["C", "2i", 0.0817, 0.9958, 0.8513], ["C", "2i", 0.1998, 0.1461, 0.0137], ["C", "2i", 0.4131, 0.3055, 0.0239], ["I", "2i", 0.1716, 0.6832, 0.407]], "relaxed_in": "r²SCAN+rVV10", "starting_structure": "a measured one from the Crystallography Open Database"}, "values": {"host_band_gap_eV": 3.36, "stable_charges": [0, -1], "transition_levels": [{"charges": "0/-1", "above_valence_band_eV": 2.25, "below_conduction_band_eV": 1.11}]}, "ground_state": {"method": "r²SCAN+rVV10", "program": "our DFT code", "energy_above_hull_meV_per_atom": 189, "magnetic_order": "none"}, "notes_on_the_results": {"notes": ["VASP then ran DD-RSH-CAM on two of the defect's structures and on the perfect cell, with the atoms held. Those are the states that were stable in r²SCAN or might become so, and the hybrid hasn't tested any other charge. The valence-band top is the perfect cell's highest level, moved by r²SCAN's step from its k-point to the true top, and the gap of 3.4 eV is DD-RSH-CAM's by our DFT code. These values leave out spin–orbit coupling, which narrows the ground state's gap by 0.06 eV. DD-RSH-CAM's share of exact exchange falls from 100% at short range to 24% at long range, which is the inverse of the crystal's electronic permittivity, and is half way between at 0.4 Å. In our tests DD-RSH-CAM gives Cu₂O its measured gap, but makes those of CuCl, CuBr and CuI 0.5 to 0.8 eV too wide.", "As the Fermi level rises through the gap, the defect's charge goes from 0 to −1. (0/−1) lies 2.25 eV above the valence-band top and 1.11 eV below the conduction-band bottom. No positive state was found to be stable in the gap.", "Counting from the valence-band top, the study from r²SCAN+rVV10's energies, in HSE06's gap of 2.0 eV, has (0/−1) at 1.27 eV. That puts (0/−1) 0.75 eV below HSE06's conduction-band bottom.", "At a charge of 0, with one unpaired electron and 71% of the atoms' spin on three C, one H atom nearby moves 1.2 Å towards the site, and then has 1 C at 1.08 Å, and two C have formed a bond of 1.39 Å. At a charge of −1, one H atom nearby moves 1.2 Å towards the site, and then has 1 C at 1.08 Å, and two C have formed a bond of 1.42 Å.", "At a charge of −1, DD-RSH-CAM leaves a force of 1.2 eV/Å, net of any in the perfect cell, on an atom, so that state might gain up to some tenths of an eV by relaxing.", "The remaining notes are on the crystal's structure and ground state.", "Its volume ends 6% smaller than in the measured structure from which it began. The calculation leaves out thermal and zero-point expansion.", "Another structure of this formula, a measured one (COD 7217320) in space group Pcca, lies 5 meV per atom below the crystal."]}, "run_times": {"this_property": ["Our DFT code, r²SCAN DFPT permittivity and Born charges with their ground state (20 atoms, 112 k-points, further k-points of its own for the field's response): 46 s on 16 vCPUs (Intel Xeon).", "Our DFT code, RPA@r²SCAN dielectric matrix at one q-point with its ground state (20 atoms, 2 k-points, 1,027 empty bands, 150 eV screening cutoff): 25 s on 16 vCPUs (Intel Xeon).", "Our DFT code, DD-RSH-CAM single point (20 atoms, 72 k-points): 4.9 min on 16 vCPUs (Intel Xeon).", "Our DFT code, DD-RSH-CAM's screened stand-in single point with band energies (20 atoms, 72 k-points, bands at 5 k-points): 4.2 min on 16 vCPUs (Intel Xeon).", "Our DFT code, r²SCAN single point (20 atoms, 48 k-points): 27 s on 4 vCPUs (Intel Xeon).", "Our DFT code, r²SCAN single point (20 atoms, 168 k-points): 22 s on 16 vCPUs (Intel Xeon).", "Our DFT code, r²SCAN single point with band energies, 4 runs (20 atoms): from 8 s (48 k-points, bands at 30 k-points) to 12 s (48 k-points, bands at 170 k-points) on 16 vCPUs (Intel Xeon), summing to 41 s.", "Our DFT code, HSE06 single point with band energies (20 atoms, 72 k-points, bands at 6 k-points): 5.3 min on 16 vCPUs (Intel Xeon).", "Our DFT code, r²SCAN DFPT Γ-point phonons, permittivity and Born charges with their ground state (20 atoms, 112 k-points, further k-points of its own for the field's response): 2.0 min on 16 vCPUs (Intel Xeon).", "pydefect, finite-size charge corrections, 11 runs: 2 to 3 s each on 4 vCPUs (AMD EPYC), summing to 30 s.", "Its runs, timed or not, include those on the perfect crystal, and the semilocal search for the defect's structures."]}}